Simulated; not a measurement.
{"film": "ZrSi2", "face": "ZrSi₂(021)", "precursor": "ZrCl4", "co_reactants": ["SiH3CH3"], "about": "A calculated cycle of thermal atomic layer deposition (ALD), in growth on one face of the film itself, so it says nothing of nucleation on another material. Its values are calculated, and use a measurement only where they say so. The precursor and the process may never have been tried, and volatility wasn't calculated. * marks an adsorbed species, (g) a gas and (s) a solid. Formulas show which atoms are joined, and no multiple bonds.", "caveat": "In rev-vdW-DF2's tests of this slab with Cl, CO and an adatom, a finer k-mesh than the energies' moved an energy of adsorption by up to 0.02 eV (1.3%), a wider cell (where the site was the same) by 0.03 eV (2.3%), and more held layers by 0.10 eV (7.1%), where the percentages are of those energies' mean size. By rev-vdW-DF2's static energies this ending would take up more Si even at the film's Si-poor limit, so a lone fragment here binds to a face that would probably be partly covered.", "series": ["Thermal ALD on ZrSi₂(021) with SiH3CH3, in which the metal's precursor changes", "Thermal ALD on ZrSi₂(021) from ZrCl4, in which the co-reactant changes", "Thermal ALD from ZrCl4 and SiH3CH3, in which the film or its face changes"], "conditions": "ZrCl4 at 10 Pa for 2 s, then SiH3CH3 at 100 Pa for 10 s, each followed by 5 s in vacuum.", "method": {"slab": "The slab was cut from the crystal at rev-vdW-DF2's lattice (a = 3.698, b = 14.789, c = 3.674 Å), and is 8.9 Å thick, with its lowest 56% of atoms held and Si outermost. In rev-vdW-DF2 it had the lowest surface energy, by only 2.8%, of 36 endings of 9 low-index faces that aren't polar, each in its smallest cell, at chemical potentials midway between those of the film's equilibria with its two neighbouring solids.", "dft": "Plane-wave PAW DFT in our DFT code. Each adsorbed fragment and each step was calculated alone on a slab about 11 to 14 Å wide. Learned potentials proposed poses and paths, and rev-vdW-DF2 gave the structures and the adsorbates' harmonic vibrations. r²SCAN+rVV10, optB88-vdW and RPBE are single points on those. optB88-vdW is close kin to rev-vdW-DF2, so their agreement shows little. RPBE has no dispersion, and can leave a molecule unbound on those structures, which acts as a false barrier to its landing, so its kinetics means little for bulky precursors.", "network": "The steps were listed by rule: the loss of each ligand, the scissions of small fragments, chosen transfers of H and of ligands, and the ways to volatile products. A step outside that list may be faster. A metal complex or silane that any of our cycles doses is taken only in the pose in which it lands, even where a step makes it on the face. Some have a form that is lower by 0.2 to about 2 eV, so such a step can be far too slow. No step here joins C* to C2*, which can matter. ", "rates": "Harmonic transition-state theory, on the adsorbates' own modes less a saddle's lowest, with those under 50 cm⁻¹ raised to that, and ideal gases with their full entropy. There's no tunnelling, and equivalent paths count once. Diffusion and a molecule's landing in its adsorbed state are assumed to have no barrier. An atom joins or leaves a solid, with no barrier, as a bare adatom. On a flat face a lone one usually lies well above the solid, so the last ligand may leave more easily at a real step or island. A metal atom can also do so with one of the face's O, as at a kink, and in a further run with one halogen. Either can give etching, which may or may not be real. Where DFT's layers of a compound film's own elements, or of Al or Zn, gather into islands, atoms also pass straight between those and the solids, which can speed etching as well as growth, though a step's values are a lone adatom's. Other atoms first have to leave theirs.", "simulation": "Our own mean-field rate equations, with 15 sites a nm² and nothing fitted to measurements, ran from the clean face for up to 100 cycles. Residues can go on building up for thousands, so even a growth that isn't marked as still changing may later fall, or stop. By-products never return, one with a metal, Si or B but no C or H leaves no faster than its vapour pressure in that functional allows (where it isn't also a reactant, and the calculated solids and 100 Pa of O2 can make it up; RPBE's is often many powers of ten above the others', and can give false etching), and the face keeps its structure. In a cycle, residues stay on top and block the face, and a solid that their chemical potentials favour is only noted. The precursor was also run by itself, on the steps that all its cycles on this face share, and once more with its metal's carbides, nitrides, oxides and phosphides free to grow and one atomic layer of the film within reach. Any carbon of its own can also become graphite, with no barrier, in a third such run, and in no other. In those three its own O, and its N except on a nitride, are crowded as its other fragments are. No other solid has a surface of its own, so the model can miss the growth of an oxide that ends a real window. The cycles ended sooner only where they repeated exactly, or were very slow to integrate. Any others are marked as still changing if their deposit varied by over 5% plus 0.005 atoms a nm² in the last 30, unless they swing. A swing's mean can depend on the time steps. The metal and each calculated compound of the film's two elements can grow, with no barrier to nucleation or to mixing, though a bare metal atom reaches a compound only through its pure solid, and one atomic layer of the earlier film can react in each cycle, or in the whole of a reactant's run by itself. Many windows rest on that depth. Si or B that nothing takes up stays adsorbed, so its dose limits itself by assumption. Bare foreign adatoms that are under 1e-20 a site name no solid, unless the face also holds islands of them, or bare carbon chains.", "crowding": "A fragment's binding weakens as in DFT's layers of it, or of one with the same two or more atoms other than H, and steeply beyond the densest, which a small cell can make too sharp for a large ligand. Any other, and NH3, is raised by the layer's spreading pressure times its van der Waals footprint, and if it's volatile by at most its binding. Any attraction in DFT's layers is left out, unless single atoms gather into islands. A gas with a calculated vapour pressure counts as volatile above 1e-4 Pa, a sharp switch that can itself start or stop the growth. Only this cycle's own layers lend their curves, so another cycle on this face may crowd the same fragment differently. A molecule that may lie on top of the layer takes almost no room, so one that evaporates slowly can pile up past a layer. A metal complex's saddle is raised as its reactants are, and any other by the mean of its two sides. There are no hydrogen bonds between unlike species, so NH3 and H2O are hindered too much. In 5678 of our rev-vdW-DF2 calculations of a fragment or a saddle in a layer of another, made after this rule was chosen, the mean rise was 0.52 eV, and 0.80 eV by this rule, whose mean error was 0.50 eV (77% of the rises' mean size). 40% of those layers were of O, CO, Cl or F, and 75% on pure metals. A full layer can jam, since a step's products need their whole size in it, which can give a false lack of growth. Growth can be very sensitive to those sizes: making one residue 7% smaller cut one cycle's a hundredfold, and giving fragments that differ only in H their own sizes, in place of one, moved some onsets by over 200 K, in several functionals alike. The model also assumes that H crowds only H, that bare metal atoms crowd only each other, that a co-reactant's own O, N, halogen, Si, B, Al or Zn species crowd only each other (but for O beside a halide or oxide precursor), and that all the rest crowd each other. In DFT's layers those groups do crowd each other. The assumption stands in for a real layer's defects and for reactions on top of it, so the groups' amounts can add up to more than a real face holds. One further run has a single group."}, "checks_against_measurements": ["This model missed our pass mark against published processes (70% of each outcome right, and temperatures within 50 K, better than guessing their median and 75% in order). So did an earlier version, whose cases guided its changes. It ran at its own doses, on flat faces, and is fitted to no case, but wasn't built blind to any. Growth counted, self-limited or not, at any temperature that the paper tried, unless one foreign solid stayed favoured. The figures are rev-vdW-DF2's. Its new cases are too few for a pass. Of 6 processes that grew the metal, it grew it in 3, but all of those are just old cases with one more dose. In 6 that grew an oxide or a nitride, it grew no metal, but nothing else either. For 7 precursors, its temperatures of decomposition were a mean 219 K from the published ones (42% of the absolute temperature; +162 K with its sign), or 120 K (23%; +40 K) if their carbon can become graphite, against 85 K for guessing their median. Many of the published ones are only upper bounds, and one is disputed. On the old cases, which are no test of the changes, it grew the metal in 19 of the 24 that did (RPBE in 4, and rev-vdW-DF2 in 2 if every adsorbate crowds every other), and wrongly in 3 of the 11 that didn't. It was off by 78 K (16%; +58 K) in 18 lowest reported temperatures of growth, against 47 K for guessing, and by 267 K (50%; +255 K) in 8 of decomposition, or 126 K (24%; +37 K) with graphite, against 86 K. Temperatures outside 50 to 650 °C count as those ends, and without graphite 9 of the 15 precursors didn't decompose below 650 °C. Most of the processes that grew the metal burn the ligands of Ru, Rh or Ir, and none confirms the model's growth from a chloride, or of a silicide or an aluminide.", "The model also missed our pass mark on published processes for Co, Cu, Ni, Pt, W and four nitrides, with no silicide or aluminide among them. They were listed beforehand, but the model was then changed after runs on closely related cycles, and a few weren't calculated. In rev-vdW-DF2 it grew the metal in 13 of 15 that did (7 if every adsorbate crowds every other, and 4 in RPBE), though two of those were only a Cu precursor's own decomposition. The count stayed at 13 until more of nitrogen's steps were added, which made it 14, but that came after these results had been seen, so the gain is no test. It grew the metal in just 2 of 12 more that had been set aside as poorer tests. It grew a conducting nitride in 2 of 10 that did, and only from 450 °C. Of 28 that gave an oxide, another nitride or nothing, it wrongly grew the conductor in 11 (4 with that crowding), and nothing in 14. With O₂ or O₃ as the only co-reactant, all 12 processes of Co, Cu, Ni and W really gave oxides, but it gave the metal in 7. It was off by a mean 122 K (23% of the absolute temperature; +89 K with its sign) in 11 lowest reported temperatures of growth, most of all on the nitrides, against 79 K for guessing their median. In 11 temperatures of decomposition, many only bounds and none on Cu or Ni, it was off by 264 K (51%; +264 K), or 135 K (26%; +84 K) with graphite, against 66 K. Those figures count as 650 °C the 2 that didn't grow below that, and the 7 that didn't decompose (1 with graphite).", "Against the tabulated enthalpies of 26 whole reactions of 12 precursors (halides, carbonyls and RuO₄), for each molecule of precursor, the mean absolute error was 1.57 eV (47% of the mean size) in rev-vdW-DF2, 1.59 (47%) in r²SCAN+rVV10, 1.94 (57%) in optB88-vdW and 1.76 (52%) in RPBE. Every one was too far uphill in every method, so the methods' spread doesn't show this error. VASP repeated three of them in all but RPBE, and was a further 0.05 to 0.36 eV uphill (2% to 13% of the error). In rev-vdW-DF2, 93 differences between them of over 0.3 eV (5.1 on average) were 15% off, and 95% had the right sign. So rev-vdW-DF2 missed our pass mark (0.5 eV and 15%). For 3 that burn two precursors' ligands, the mean absolute error was 5.53 eV (8.9% of the mean size) in rev-vdW-DF2, 4.46 (7.1%) in r²SCAN+rVV10, 5.67 (9.1%) in optB88-vdW and 4.88 (7.8%) in RPBE. So rev-vdW-DF2 missed our pass mark (the same).", "Against 15 barriers of small molecules on Ru, Rh, Ir and NiAl, derived from measurements (three are those of functionals that match molecular beams, one of them RPBE), the mean absolute error was 0.41 eV (46% of the mean size) in rev-vdW-DF2, 0.50 (55%) in r²SCAN+rVV10, 0.35 (39%) in optB88-vdW and 0.16 (18%) in RPBE. On average rev-vdW-DF2 put the 7 from the gas 0.56 eV (77%) too low, the 5 splittings on the surface 0.29 eV (31%) too low and the 3 recombinations 0.28 eV (22%) too high. In rev-vdW-DF2, 29 differences between them of over 0.2 eV (0.87 on average) were 58% off, and 86% had the right sign. So rev-vdW-DF2 missed our pass mark (0.2 eV and 25%, with differences under 50% off and 85% right in sign). RPBE met it. Trends between faces are barely tested. No measured case had a halogen, a precursor or a large ligand, or was on Mo or a silicide.", "Against 9 binding energies of H, O and small molecules on Ru, Rh and Ir, derived from measurements, the mean absolute error was 0.33 eV (29% of the mean size) in rev-vdW-DF2, 0.49 (43%) in r²SCAN+rVV10, 0.33 (29%) in optB88-vdW and 0.29 (25%) in RPBE. In rev-vdW-DF2, all of them were too strong. RPBE's error is mostly that of NH₃ and two alkanes, which it binds too weakly or not at all. In rev-vdW-DF2, 7 differences between them of over 0.2 eV (0.61 on average) were 25% off, and 100% had the right sign. So rev-vdW-DF2 missed our pass mark (0.2 eV and 25%, with differences under 50% off and 85% right in sign). Trends between faces are barely tested. No measured case had a halogen, a precursor or a large ligand, or was on Mo or a compound."], "this_network": {"fragments": 48, "steps": {"with a saddle": 72, "with no saddle on their lowest proposed path": 1, "dropped, since a fragment of theirs falls apart by itself": 1}, "layers": 12}, "how_steps_are_given": "Each functional's list is the reaction energy and the barrier (electronic, in eV), and log10 of the rate constant per second at 200, 300 and 400 °C. All are for the bare face, and count from reactants that lie apart, so crowding changes them. A rate is the constant times each reactant's coverage, and a landing's is for one site at its dose's pressure. The bonds and the prefactor are rev-vdW-DF2's, and the prefactor goes with the electronic barrier at 300 °C. The lists of fastest steps rank only scissions, chosen transfers and desorption, and not additions or most other reverse steps, which may be faster.", "cycle": {"simulation": "rev-vdW-DF2's at 525 °C", "outcome": "self-limited growth, with solid C favoured", "its last cycle's balance for each Zr atom, to two figures, without traces but with side reactions, which an endless supply of gas can make huge": "1.1 ZrCl4(g) + 4 SiH3CH3(g) → ZrSi2(s) + 0.07 ZrCl3(g) + 2 SiCl2(g) + 2 C2H2(g) + 10 H2(g)", "route": "One closed route along that cycle's net flows, for one unit of ZrSi2. Others run beside it, so its net reaction needn't be the balance.", "net": {"reaction": "ZrCl4(g) + 4 SiH3CH3(g) → ZrSi2(s) + 2 SiCl2(g) + 2 C2H2(g) + 10 H2(g)", "electronic energy, and free energy at 200, 300 and 400 °C with each gas at 1 bar, in eV": {"rev-vdW-DF2": [10.7, 4.48, 3.42, 2.34], "r²SCAN+rVV10": [12.35, 6.13, 5.08, 3.99], "optB88-vdW": [11.04, 4.82, 3.77, 2.69], "RPBE": [11.22, 5.0, 3.94, 2.86]}, "agreement": "The functionals agree on the sign at 300 °C, where they differ by up to 1.66 eV, or 41% of its mean size."}, "doses": [{"dose": "ZrCl4", "sum": "ZrCl4(g) + 4 Si* → ZrSi2(s) + 2 SiCl2(g)", "steps": [{"step": "ZrCl4(g) → ZrCl4*", "rev-vdW-DF2": [-1.64, 0.0, 3.7, 3.7, 3.6], "r²SCAN+rVV10": [-1.64, 0.0, 3.7, 3.7, 3.6], "optB88-vdW": [-1.61, 0.0, 3.7, 3.7, 3.6], "RPBE": [0.02, 0.02, -1.9, -1.7, -1.4]}, {"step": "ZrCl4* → ZrCl3* + Cl*", "rev-vdW-DF2": [-0.67, 0.21, 11.1, 11.5, 11.8], "r²SCAN+rVV10": [-0.8, 0.05, 12.8, 12.9, 13.0], "optB88-vdW": [-0.62, 0.15, 11.8, 12.1, 12.3], "RPBE": [-0.74, 0.0, 13.0, 13.1, 13.1], "bonds_at_the_saddle": "Zr–Cl 3.19 Å", "log10_prefactor": 13.4}, {"step": "ZrCl3* → ZrCl2* + Cl*", "rev-vdW-DF2": [0.0, 0.9, 3.2, 4.9, 6.0], "r²SCAN+rVV10": [-0.05, 1.02, 1.9, 3.8, 5.1], "optB88-vdW": [0.07, 0.94, 2.7, 4.5, 5.7], "RPBE": [-0.04, 0.94, 2.7, 4.5, 5.7], "bonds_at_the_saddle": "Zr–Cl 3.36 Å", "log10_prefactor": 12.8}, {"step": "ZrCl2* → ZrCl* + Cl*", "rev-vdW-DF2": [0.06, 0.86, 3.7, 5.3, 6.4], "r²SCAN+rVV10": [0.02, 0.89, 3.4, 5.0, 6.2], "optB88-vdW": [0.09, 0.85, 3.8, 5.4, 6.5], "RPBE": [0.01, 0.6, 6.4, 7.5, 8.3], "bonds_at_the_saddle": "Zr–Cl 3.57 Å", "log10_prefactor": 12.8}, {"step": "ZrCl* → Zr* + Cl*", "rev-vdW-DF2": [0.65, 1.32, -1.9, 0.5, 2.3], "r²SCAN+rVV10": [0.66, 1.5, -3.7, -1.0, 1.0], "optB88-vdW": [0.72, 1.37, -2.4, 0.1, 1.9], "RPBE": [0.89, 1.64, -5.3, -2.2, -0.1], "bonds_at_the_saddle": "Zr–Cl 3.28 Å", "log10_prefactor": 12.2}, {"step": "Cl* + Si* → SiCl*", "times": "2", "rev-vdW-DF2": [0.39, 1.03, 1.8, 3.8, 5.1], "r²SCAN+rVV10": [0.43, 1.25, -0.5, 1.8, 3.4], "optB88-vdW": [0.43, 1.02, 1.9, 3.9, 5.2], "RPBE": [0.15, 1.08, 1.3, 3.3, 4.7], "bonds_at_the_saddle": "Si–Cl 2.58 Å", "log10_prefactor": 12.8}, {"step": "SiCl* + Cl* → SiCl2*", "times": "2", "rev-vdW-DF2": [0.87, 1.08, 0.9, 2.9, 4.4], "r²SCAN+rVV10": [0.89, 1.23, -0.6, 1.7, 3.3], "optB88-vdW": [0.77, 1.03, 1.4, 3.4, 4.7], "RPBE": [0.78, 1.08, 1.0, 3.0, 4.4], "bonds_at_the_saddle": "Si–Cl 2.30 Å", "log10_prefactor": 12.5}, {"step": "SiCl2* → SiCl2(g)", "times": "2", "rev-vdW-DF2": [2.33, 2.33, -7.0, -2.9, 0.0], "r²SCAN+rVV10": [2.73, 2.73, -11.3, -6.4, -3.0], "optB88-vdW": [2.27, 2.27, -6.4, -2.4, 0.4], "RPBE": [1.68, 1.68, -0.1, 2.8, 4.8], "log10_prefactor": 17.6}, {"step": "Zr* → Zr(s)", "reaction_energy_eV": {"rev-vdW-DF2": 0.42, "r²SCAN+rVV10": 0.54, "optB88-vdW": 0.37, "RPBE": 0.44}}, {"step": "1/2 Zr(s) + Si* → 1/2 ZrSi2(s)", "times": "2", "reaction_energy_eV": {"rev-vdW-DF2": -0.78, "r²SCAN+rVV10": -0.8, "optB88-vdW": -0.73, "RPBE": -0.72}}]}, {"dose": "SiH3CH3", "sum": "4 SiH3CH3(g) → 2 C2H2(g) + 10 H2(g) + 4 Si*", "steps": [{"step": "SiH3CH3(g) → SiH3CH3*", "times": "4", "rev-vdW-DF2": [-0.47, 0.0, 5.1, 5.0, 5.0], "r²SCAN+rVV10": [-0.47, 0.0, 5.1, 5.0, 5.0], "optB88-vdW": [-0.5, 0.0, 5.1, 5.0, 5.0], "RPBE": [0.13, 0.13, 0.7, 1.1, 1.5]}, {"step": "SiH3CH3* → SiH2CH3* + H*", "times": "4", "note": "Its top is the highest of several saddles.", "rev-vdW-DF2": [-1.34, 0.22, 10.1, 10.5, 10.8], "r²SCAN+rVV10": [-1.53, 0.24, 10.0, 10.4, 10.6], "optB88-vdW": [-1.25, 0.27, 9.6, 10.1, 10.4], "RPBE": [-1.2, 0.31, 9.2, 9.7, 10.1], "bonds_at_the_saddle": "Si–H 1.53 Å", "log10_prefactor": 12.5}, {"step": "SiH2CH3* → SiHCH3* + H*", "times": "4", "rev-vdW-DF2": [-0.29, 0.46, 8.9, 9.7, 10.2], "r²SCAN+rVV10": [-0.39, 0.48, 8.8, 9.5, 10.1], "optB88-vdW": [-0.19, 0.57, 7.8, 8.7, 9.4], "RPBE": [-0.26, 0.52, 8.4, 9.2, 9.8], "bonds_at_the_saddle": "Si–H 2.18 Å", "log10_prefactor": 13.7}, {"step": "SiHCH3* → SiCH3* + H*", "times": "4", "rev-vdW-DF2": [-0.42, 0.28, 10.9, 11.4, 11.7], "r²SCAN+rVV10": [-0.46, 0.29, 10.8, 11.3, 11.6], "optB88-vdW": [-0.36, 0.31, 10.6, 11.1, 11.4], "RPBE": [-0.46, 0.27, 11.0, 11.4, 11.7], "bonds_at_the_saddle": "Si–H 2.07 Å", "log10_prefactor": 13.8}, {"step": "SiCH3* → CH3* + Si*", "times": "4", "rev-vdW-DF2": [-0.2, 1.68, -5.3, -2.2, -0.1], "r²SCAN+rVV10": [-0.25, 1.84, -7.1, -3.7, -1.3], "optB88-vdW": [-0.23, 1.65, -5.0, -2.0, 0.1], "RPBE": [0.02, 1.85, -7.2, -3.8, -1.4], "bonds_at_the_saddle": "C–Si 2.29 Å", "log10_prefactor": 12.5}, {"step": "CH3* → CH2* + H*", "times": "4", "rev-vdW-DF2": [0.31, 1.05, 3.0, 4.7, 5.9], "r²SCAN+rVV10": [0.3, 1.15, 2.0, 3.9, 5.2], "optB88-vdW": [0.3, 1.08, 2.7, 4.5, 5.7], "RPBE": [0.39, 1.14, 2.1, 4.0, 5.3], "bonds_at_the_saddle": "C–H 1.79 Å", "log10_prefactor": 14.0}, {"step": "CH2* → CH* + H*", "times": "4", "rev-vdW-DF2": [-0.38, 0.76, 6.0, 7.2, 8.0], "r²SCAN+rVV10": [-0.44, 0.88, 4.7, 6.1, 7.1], "optB88-vdW": [-0.32, 0.83, 5.2, 6.6, 7.5], "RPBE": [-0.29, 0.88, 4.7, 6.1, 7.1], "bonds_at_the_saddle": "C–H 1.63 Å", "log10_prefactor": 13.9}, {"step": "CH* → C* + H*", "times": "2", "rev-vdW-DF2": [0.1, 1.62, -3.0, -0.1, 1.9], "r²SCAN+rVV10": [0.07, 1.73, -4.1, -1.1, 1.0], "optB88-vdW": [0.06, 1.6, -2.8, 0.0, 2.0], "RPBE": [0.19, 1.65, -3.4, -0.5, 1.6], "bonds_at_the_saddle": "C–H 1.68 Å", "log10_prefactor": 14.1}, {"step": "CH* + C* → CHC*", "times": "2", "rev-vdW-DF2": [0.7, 1.85, -6.5, -3.1, -0.7], "r²SCAN+rVV10": [0.84, 2.13, -9.5, -5.6, -2.8], "optB88-vdW": [0.69, 1.83, -6.3, -2.9, -0.5], "RPBE": [0.7, 1.91, -7.1, -3.6, -1.1], "bonds_at_the_saddle": "C–C 2.25 Å", "log10_prefactor": 13.2}, {"step": "CHC* + H* → C2H2*", "times": "2", "rev-vdW-DF2": [-0.2, 0.66, 6.2, 7.4, 8.2], "r²SCAN+rVV10": [-0.22, 0.8, 4.8, 6.2, 7.2], "optB88-vdW": [-0.19, 0.73, 5.4, 6.7, 7.7], "RPBE": [-0.35, 0.64, 6.4, 7.5, 8.3], "bonds_at_the_saddle": "C–H 1.53 Å", "log10_prefactor": 13.2}, {"step": "C2H2* → C2H2(g)", "times": "2", "rev-vdW-DF2": [2.54, 2.54, -9.1, -4.5, -1.3], "r²SCAN+rVV10": [2.76, 2.76, -11.5, -6.5, -3.0], "optB88-vdW": [2.46, 2.46, -8.3, -3.9, -0.8], "RPBE": [1.9, 1.9, -2.3, 1.1, 3.5], "log10_prefactor": 17.8}, {"step": "2 H* → H2*", "times": "10", "rev-vdW-DF2": [0.97, 1.3, 0.1, 2.5, 4.1], "r²SCAN+rVV10": [1.15, 1.46, -1.6, 1.0, 2.9], "optB88-vdW": [0.96, 1.33, -0.2, 2.1, 3.8], "RPBE": [0.93, 1.29, 0.2, 2.5, 4.1], "bonds_at_the_saddle": "H–H 1.20 Å", "log10_prefactor": 13.8}, {"step": "H2* → H2(g)", "times": "10", "rev-vdW-DF2": [0.14, 0.14, 13.0, 13.1, 13.1], "r²SCAN+rVV10": [0.17, 0.17, 13.0, 13.1, 13.1], "optB88-vdW": [0.11, 0.11, 13.0, 13.1, 13.1], "RPBE": [-0.06, 0.0, 13.0, 13.1, 13.1], "log10_prefactor": 14.3}]}]}, "competing_reactions": {"fastest_steps_of_each_reactant_and_ligand": {"ZrCl4*": [{"step": "ZrCl4* → ZrCl3* + Cl*", "values": "as above"}, {"step": "ZrCl4* + Si* → ZrCl3* + SiCl*", "rev-vdW-DF2": [-0.28, 0.65, 5.7, 6.9, 7.8], "r²SCAN+rVV10": [-0.37, 0.71, 5.1, 6.4, 7.3], "optB88-vdW": [-0.19, 0.7, 5.2, 6.5, 7.4], "RPBE": [-0.59, 0.57, 6.5, 7.6, 8.3], "bonds_at_the_saddle": "Zr–Cl 2.66 Å, Cl–Si 2.55 Å", "log10_prefactor": 12.6}, {"step": "ZrCl4* → ZrCl4(g)", "rev-vdW-DF2": [1.64, 1.64, 0.9, 3.8, 5.8], "r²SCAN+rVV10": [1.64, 1.64, 1.0, 3.8, 5.8], "optB88-vdW": [1.61, 1.61, 1.2, 4.0, 6.0], "RPBE": [-0.02, 0.0, 13.0, 13.1, 13.1], "log10_prefactor": 18.2}], "SiH3CH3*": [{"step": "SiH3CH3* → SiH3CH3(g)", "rev-vdW-DF2": [0.47, 0.47, 11.1, 11.7, 12.2], "r²SCAN+rVV10": [0.47, 0.47, 11.0, 11.7, 12.2], "optB88-vdW": [0.5, 0.5, 10.7, 11.5, 12.0], "RPBE": [-0.13, 0.0, 13.0, 13.1, 13.1], "log10_prefactor": 15.9}, {"step": "SiH3CH3* → SiH2CH3* + H*", "values": "as above"}, {"step": "SiH3CH3* → SiH3* + CH3*", "rev-vdW-DF2": [-1.28, 1.01, 1.0, 2.8, 4.1], "r²SCAN+rVV10": [-1.48, 1.05, 0.6, 2.5, 3.8], "optB88-vdW": [-1.18, 1.11, -0.1, 1.9, 3.3], "RPBE": [-1.02, 1.09, 0.1, 2.1, 3.5], "bonds_at_the_saddle": "C–Si 2.24 Å", "log10_prefactor": 11.7}]}, "the_precursor_alone": {"about": "One dose and purge of the precursor on the clean face at 400 °C, in rev-vdW-DF2's simulation.", "gases_given_off_less_taken_up_per_nm2": {"ZrCl4(g)": -0.57}, "left_on_each_nm2": {"Si*": 4.4, "Cl*": 2.3}, "one_of_its_routes": "ZrSi2(s) + ZrCl4(g) → 2 ZrSi(s) + 4 Cl*", "steps": [{"step": "ZrCl4(g) → ZrCl4*", "values": "as above"}, {"step": "ZrCl4* → ZrCl3* + Cl*", "values": "as above"}, {"step": "ZrCl3* → ZrCl2* + Cl*", "values": "as above"}, {"step": "ZrCl2* → ZrCl* + Cl*", "values": "as above"}, {"step": "ZrCl* → Zr* + Cl*", "values": "as above"}, {"step": "Zr* → Zr(s)", "values": "as above"}, {"step": "ZrSi2(s) → ZrSi(s) + Si*", "times": "2", "reaction_energy_eV": {"rev-vdW-DF2": -0.1, "r²SCAN+rVV10": -0.19, "optB88-vdW": -0.13, "RPBE": -0.17}}, {"step": "1/2 Zr(s) + Si* → 1/2 ZrSi2(s)", "times": "2", "values": "as above"}]}, "by_thermodynamics": {"about": "Each reactant's most favourable overall reaction by itself or with the film, whatever its rate, among the calculated solids and this network's gases, by rev-vdW-DF2's free energy at 300 °C.", "ZrCl4": "none", "SiH3CH3": {"reaction": "SiH3CH3(g) → SiC(s) + 3 H2(g)", "electronic energy, and free energy at 200, 300 and 400 °C with each gas at 1 bar, in eV": {"rev-vdW-DF2": [-0.01, -1.2, -1.38, -1.57], "r²SCAN+rVV10": [0.08, -1.11, -1.29, -1.48], "optB88-vdW": [0.03, -1.17, -1.35, -1.53], "RPBE": [0.6, -0.59, -0.77, -0.96]}, "agreement": "The functionals agree on the sign at 300 °C, where they differ by up to 0.61 eV, or 51% of its mean size."}}, "decomposition_in_the_gas": {"method": "Single points in Gaussian bases in our DFT code, on PBE0-D3(BJ) structures, for the single steps that a search with the learned potential OrbMol-v2 found likeliest. Saddles have transition-state theory's rates, and bonds that break without one a ceiling, from rejoining at every collision. The rates are for 10 Pa of the vapour in 100 Pa of N2, and are forward ones alone, so less is lost where the products rejoin. Surfaces, chains and routes of several steps aren't counted, and can be far faster. Against 5 measured rates of silanes' and aluminium alkyls' eliminations at high pressure, the rates were off by a mean factor of 18.1 in ωB97M-V, 19.8 in PBE0-D3(BJ) and 86.0 in r²SCAN-D4. As free-energy barriers, in ωB97M-V, 8 differences between them of over 0.2 eV (0.68 on average) were 29% off, and 100% had the right sign. So ωB97M-V missed our pass mark (tenfold, with differences under 50% off and 85% right in sign). No transition metal's rate was checked, nor the slowing at low pressure. These rates aren't in the simulation.", "ZrCl4": {"fastest_at_400_°C": "ZrCl4 → ZrCl3 + Cl", "log10 of a ceiling on the calculated channels' forward rate per second at 200, 300 and 400 °C": {"ωB97M-V": [-35.0, -26.0, -19.9], "PBE0-D3(BJ)": [-35.0, -26.1, -19.9], "r²SCAN-D4": [-35.9, -26.8, -20.5], "ωB97M(2)": [-35.0, -26.0, -19.9], "CCSD(T)": [-34.6, -25.7, -19.7]}}, "SiH3CH3": {"fastest_at_400_°C": "SiH3CH3 → SiHCH3 + H2", "doubts": ["This molecule is one of the check's. At 915 °C and high pressure, ωB97M-V's rate for single molecules is 1.8 times too slow."], "log10 of the calculated channels' forward rate per second at 200, 300 and 400 °C": {"ωB97M-V": [-14.1, -9.2, -5.7], "PBE0-D3(BJ)": [-12.9, -8.2, -4.9], "r²SCAN-D4": [-12.6, -7.9, -4.7], "ωB97M(2)": [-15.1, -10.0, -6.4], "CCSD(T)": [-14.6, -9.5, -6.0]}}}}, "simulated_growth": {"about": "Simulated every 25 °C. Growth is the metal's atoms a nm² in the last cycle, and counts from 0.15. It's unlimited, as in chemical vapour deposition, if it's over 30 or if a dose of the precursor by itself still deposits over a quarter as much after 200 to 1,900 s of it, on the shared steps, which lack any traps or routes that this cycle's add. That deposit may then still be changing, by tenfold or more. What one reactant deposits otherwise is named at about that share, and etching is a net loss of the metal. Such rates assume an endless supply of gas. Self-limited growth needn't be saturated, since the cycle may clear the residues that stop a reactant by itself. A window is where growth is self-limited, the metal's share of the deposit is within 9 at.% of the film's, the precursor doesn't go on depositing with its residues, and no foreign solid is named. One is named only if it's favoured at the end of every dose (in unlimited growth, of the precursor's), among the elements and the incomplete set of compounds, nearly all binary, that were calculated. The face also has to hold over one atom a nm² of each of its foreign elements, even if only in whole ligands, so a solid may be favoured within a window too. Of several, the one that gains most for each of its atoms is named, though another may be more stable. All four functionals put every checked deposition from a halide, a carbonyl or RuO4 too far uphill, by about half of its enthalpy's mean size, so a lack of growth, or etching, may be false even where they agree.", "rev-vdW-DF2": {"outcomes": {"50 °C": "no growth of ZrSi2", "75 to 175 °C": "no growth of ZrSi2, with solid SiC favoured", "200 to 400 °C": "no growth of ZrSi2, with solid C favoured", "425 °C": "no growth of ZrSi2, with solid SiC favoured", "450 to 500 °C": "no growth of ZrSi2, with solid C favoured", "525 to 650 °C": "self-limited growth, with solid C favoured"}, "°C": [100, 150, 200, 250, 300, 350, 400], "Zr in a cycle": [0, 0, 0, 0, 0, 0, 0], "Si in a cycle": [0, 0, 0, 0, 0, 0, 0], "Zr from the precursor alone": [0, 0, 0, 0.028, 0, 0, 0], "at_400_°C_where_the_cycles_give_no_growth": {"left_on_each_nm2": {"Si*": 15, "C2*": 6.5, "SiCH3*": 0.4, "C*": 0.099}, "most_limiting_step": "None was confirmed. Making C2H2* → C2H2(g) ten times faster both ways raises the growth a few cycles later from 0.00031 to 0.0057, the most of 16 tried that pile up no residue, but that gain fades. Over the last 20 of 200 more cycles the mean growth is 0.0004 with that haste, and 4e-05 without. No other step was followed so long."}}, "r²SCAN+rVV10": {"outcomes": {"50 to 100 °C": "no growth of ZrSi2", "125 to 250 °C": "no growth of ZrSi2, with solid SiC favoured", "275 to 325 °C": "no growth of ZrSi2, with solid C favoured", "350 to 375 °C": "no growth of ZrSi2, with solid SiC favoured", "400 to 475 °C": "no growth of ZrSi2, with solid C favoured", "500 to 525 °C": "no growth of ZrSi2, with solid SiC favoured", "550 to 625 °C": "no growth of ZrSi2, with solid C favoured", "650 °C": "self-limited growth, with solid C favoured"}, "°C": [100, 150, 200, 250, 300, 350, 400], "Zr in a cycle": [0, 0, 0, 0, 0, 0, 0], "Si in a cycle": [0, 0, 0, 0, 0, 0, 0], "Zr from the precursor alone": [0, 0, 0, 0, 0.025, 0, 0], "still_changing_in_the_last_cycle": "50 and 400 °C", "at_400_°C_where_the_cycles_give_no_growth": {"left_on_each_nm2": {"Si*": 10, "C2*": 6.3, "SiCH3*": 2.5, "C*": 0.48}, "most_limiting_step": "C2H2* → C2H2(g), in the dose and purge of SiH3CH3. Its barrier on the bare face is 2.76 eV. Made ten times faster both ways, it raises the growth a few cycles later from 2.1e-08 to 7e-07, the most of 29 tried that pile up no residue. Over the last 20 of 200 more cycles the mean growth is 9.9e-07 with that haste, and 1.2e-08 without."}}, "optB88-vdW": {"outcomes": {"50 °C": "no growth of ZrSi2", "75 to 300 °C": "no growth of ZrSi2, with solid SiC favoured", "325 to 375 °C": "no growth of ZrSi2, with solid C favoured", "400 to 425 °C": "no growth of ZrSi2, with solid SiC favoured", "450 to 475 °C": "no growth of ZrSi2, with solid C favoured", "500 to 650 °C": "self-limited growth, with solid C favoured"}, "°C": [100, 150, 200, 250, 300, 350, 400], "Zr in a cycle": [0, 0, 0, 0, 0, 0, 0], "Si in a cycle": [0, 0, 0, 0, 0, 0, 0], "Zr from the precursor alone": [0, 0, 0, 0.025, 0.02, 0, 0], "still_changing_in_the_last_cycle": "325 °C", "at_400_°C_where_the_cycles_give_no_growth": {"left_on_each_nm2": {"Si*": 16, "C2*": 6.5, "C*": 0.11}, "most_limiting_step": "C2H2* → C2H2(g), in the dose and purge of SiH3CH3. Its barrier on the bare face is 2.46 eV. Made ten times faster both ways, it raises the growth a few cycles later from 9e-05 to 0.00081, the most of 15 tried that pile up no residue. Over the last 20 of 200 more cycles the mean growth is 0.011 with that haste, and 7.4e-05 without."}}, "RPBE": {"outcomes": {"50 to 250 °C": "no growth of ZrSi2", "275 to 300 °C": "no growth of ZrSi2, with solid SiC favoured", "325 to 650 °C": "no growth of ZrSi2, with solid C favoured"}, "°C": [100, 150, 200, 250, 300, 350, 400], "Zr in a cycle": [0, 0, 0, 0, 0, 0, 0], "Si in a cycle": [0, 0, 0, 0.007, 0.018, 0.033, 0], "Zr from the precursor alone": [0, 0, 0, 0, 0, 0, 0], "still_changing_in_the_last_cycle": "350 to 375 °C", "at_400_°C_where_the_cycles_give_no_growth": {"left_on_each_nm2": {"Si*": 6.9, "C*": 1.3, "SiCH3*": 0.2}, "most_limiting_step": "SiCl* + Cl* → SiCl2*, in the dose and purge of ZrCl4. Its barrier on the bare face is 1.08 eV. Made ten times faster both ways, it raises the growth a few cycles later from 0.0014 to 0.0041, the most of 13 tried that pile up no residue. Over the last 20 of 200 more cycles the mean growth is 0.004 with that haste, and 0.0015 without."}}, "rev-vdW-DF2, if every adsorbate crowds every other": {"50 to 100 °C": "no growth of ZrSi2", "125 to 225 °C": "no growth of ZrSi2, with solid SiC favoured", "250 to 400 °C": "no growth of ZrSi2, with solid C favoured", "425 to 450 °C": "no growth of ZrSi2, with solid SiC favoured", "475 °C": "no growth of ZrSi2", "500 to 625 °C": "self-limited growth", "650 °C": "self-limited growth; a dose converts or removes nearly all of the main solid within reach, so the amounts may depend on that assumed depth"}, "rev-vdW-DF2, if a metal atom can join or leave the film with one halogen, as at a kink": {"50 °C": "no growth of ZrSi2", "75 to 175 °C": "no growth of ZrSi2, with solid SiC favoured", "200 to 250 °C": "no growth of ZrSi2, with solid C favoured", "275 °C": "no growth of ZrSi2, with solid SiC favoured", "300 to 475 °C": "no growth of ZrSi2, with solid C favoured", "500 to 650 °C": "self-limited growth, with solid C favoured"}}, "one_simulated_cycle": {"about": "Cycle 8 of rev-vdW-DF2's simulation at 525 °C, on each nm². Only the largest amounts are given.", "doses": [{"dose": "ZrCl4", "gases_given_off_less_taken_up": {"SiCl2(g)": 0.61, "ZrCl4(g)": -0.32, "ZrCl3(g)": 0.021}, "left_after_its_purge": {"Si*": 15, "C2*": 6.5, "C*": 0.12}, "change_in_solids": {"ZrSi2(s)": 0.3}}, {"dose": "SiH3CH3", "gases_given_off_less_taken_up": {"H2(g)": 3.0, "SiH3CH3(g)": -1.2, "C2H2(g)": 0.61}, "left_after_its_purge": {"Si*": 16, "C2*": 6.5, "C*": 0.12}, "change_in_solids": {}}]}, "simulated_window_up_to_400_°C": {"rev-vdW-DF2": "none", "r²SCAN+rVV10": "none", "optB88-vdW": "none", "RPBE": "none", "agreement": "No functional has one.", "rev-vdW-DF2, if every adsorbate crowds every other": "none", "rev-vdW-DF2, if a metal atom can join or leave the film with one halogen, as at a kink": "none"}}